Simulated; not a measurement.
{"reaction": "AuMe(PF3) → AuMe + PF3", "what": "Loss of PF3 from methyl(trifluorophosphine)gold as a neutral molecule, in the gas", "ligands": {"Me": "methyl", "PF3": "trifluorophosphine"}, "about": "Each species is calculated as one uncharged molecule in vacuum, in its lowest form found, whatever its form in a real solid, liquid or vapour. Molecules are chosen to fill series, and some have never been made.", "series": ["Loss of L from AuMeL as a neutral molecule, in the gas"], "method": {"program": "The DFT code, in Gaussian basis sets, with all electrons and scalar relativity (X2C).", "structures": "Shapes, conformers and spins were searched with the learned potential OrbMol-v2. The lowest few of each spin were then relaxed in PBE0-D3(BJ), which also gave the harmonic vibrations. That used x2c-TZVPPall on C and H, and the energies' basis on other atoms.", "energies": "Single points on those structures, each with a search for lower electronic states, in x2c-TZVPPall (quadruple zeta from K on) with added diffuse functions, and with no counterpoise correction. Open shells are unrestricted, and so is a singlet where that lowers it. Each species has the spin that is lowest in ωB97M-V, which is the main method. ωB97M(2) is a double hybrid. Its second-order term can fail badly for a partly filled d shell, above all in the first row.", "CCSD(T)": "On restricted Hartree–Fock orbitals, in x2c-TZVPPall, plus MP2's change on going to x2c-QZVPPall with added diffuse functions. Hf to Hg instead have cc-pwCVTZ-PP and cc-pwCVQZ-PP, with core potentials. The valence is correlated, with any shells just under it, and the rest is frozen. It isn't extrapolated to a complete basis.", "thermal_terms": "An ideal gas at 1 bar, of rigid rotors with PBE0-D3(BJ)'s unscaled harmonic vibrations. The entropy of modes under about 100 cm⁻¹ is damped by Grimme's formula. Only one conformer counts, so entropies and free energies of floppy molecules are rough. All the methods share these terms, and the spin–orbit shift.", "charges_and_bond_orders": "Intrinsic charges and spin populations come from the DFT code's own form of intrinsic atomic orbitals, and bond orders are Wiberg–Mayer indices in similar orbitals.", "spin_orbit_coupling": "Its shift is that of self-consistent two-component PBE0, in a triple-zeta basis with spin–orbit core potentials on heavy atoms. A light degenerate radical has its first-order lowering instead, and a free F, Cl or Br atom has its hydride's shift plus that lowering (an atom's from the DFT code's built-in PBE atom)."}, "check_against_measurements": "On 25 measured binding enthalpies of neutral ligands (mostly CO on transition metals, and amines and ethers on group 13), ωB97M-V is off by a mean of 13 kJ/mol (12%), and misses the marks that were set beforehand. Its changes between like molecules are 52% off, and 23 of the 27 clear ones have the right sign. The other methods' mean errors are PBE0-D3(BJ) 14% (a miss), r²SCAN-D4 17% (a miss), ωB97M(2) 27% (a miss), CCSD(T) 9.9% on 18. CCSD(T)'s leaves out 2 cases with a free Cu atom or opposed spins, withheld by a rule made after this check showed that such values can be far off.", "check_of_the_search": "Of 139 random reactions that were searched again, with 2.5 times the effort and other random starts, 0 of 263 species and 2 of 32 saddles came out over 4 kJ/mol lower. The largest fall in a barrier was 41 kJ/mol (13%). The reaction enthalpies moved by a mean of 0.1 kJ/mol (0.04%). That leaves out 1 whose repeat hadn't ended.", "products_less_reactants": {"enthalpy_at_298_K_kJ_per_mol": {"ωB97M-V": 139.3, "PBE0-D3(BJ)": 146.8, "r²SCAN-D4": 155.0, "ωB97M(2)": 145.6, "CCSD(T)": 135.2}, "agreement": "The 5 values agree on its sign. They span 20 kJ/mol, or 14% of ωB97M-V's.", "its_parts_kJ_per_mol": {"ωB97M-V electronic energy": 140.0, "spin–orbit shift": 4.8, "PBE0-D3(BJ) zero-point energy": -5.1, "heating to 298 K": -0.5}, "PBE0-D3(BJ)_entropy_at_298_K_J_per_mol_K": 152, "ωB97M-V_Gibbs_energy_at_1_bar_kJ_per_mol": {"298 K": 94, "500 K": 62, "700 K": 30}, "D3(BJ)_dispersion's_part_of_PBE0's_value_kJ_per_mol": 7.5}, "the_broken_bond_in_PBE0-D3(BJ)": {"ligand": "PF3", "distances_Å": {"Au–P": 2.222}, "bond_order": 0.59, "relaxed_force_constant_N_per_m": 199, "ligand's_intrinsic_charge_e": 0.15, "ligand's_Bader_charge_e": 0.2, "electronic_energy_to_part_the_unrelaxed_fragments_kJ_per_mol": 154, "their_relaxation_afterwards_kJ_per_mol": {"the rest": -4, "the ligand": -3}}, "ceilings_on_the_rate": {"method": "A rough ceiling, as no path was searched: the equilibrium constant, times the rate at which the two products would rejoin if every collision of hard spheres 5 Å across did so, and at most kT/h. A barrier to rejoining, a change of spin or the need to line up makes the real rate lower, perhaps by powers of ten. It's the forward rate alone, in the high-pressure limit, so a small molecule at a reactor's pressure can be far slower, and a surface far faster. The rates aren't checked against measurements, and an error of 10 kJ/mol changes one 8-fold at 300 °C. The methods share their entropies, whose error can be tenfold too, and isn't in the spread.", "200 °C": {"log10_of_the_rate_per_s": {"ωB97M-V": 2.4, "PBE0-D3(BJ)": 1.6, "r²SCAN-D4": 0.7, "ωB97M(2)": 1.7, "CCSD(T)": 2.9}, "spread_across_methods_in_powers_of_ten": 2.2, "in_ωB97M-V": {"set_by": "the products' parting", "ΔH_kJ_per_mol": 137, "log10_of_the_prefactor_of_exp(−ΔH/RT)_per_s": 17.5}}, "300 °C": {"log10_of_the_rate_per_s": {"ωB97M-V": 5.1, "PBE0-D3(BJ)": 4.4, "r²SCAN-D4": 3.7, "ωB97M(2)": 4.5, "CCSD(T)": 5.5}, "spread_across_methods_in_powers_of_ten": 1.8, "in_ωB97M-V": {"set_by": "the products' parting", "ΔH_kJ_per_mol": 135, "log10_of_the_prefactor_of_exp(−ΔH/RT)_per_s": 17.4}}, "400 °C": {"log10_of_the_rate_per_s": {"ωB97M-V": 7.0, "PBE0-D3(BJ)": 6.4, "r²SCAN-D4": 5.8, "ωB97M(2)": 6.5, "CCSD(T)": 7.3}, "spread_across_methods_in_powers_of_ten": 1.5, "in_ωB97M-V": {"set_by": "the products' parting", "ΔH_kJ_per_mol": 134, "log10_of_the_prefactor_of_exp(−ΔH/RT)_per_s": 17.3}}}, "species": [{"species": "AuMe(PF3)", "name": "methyl(trifluorophosphine)gold", "formula": "CH3AuF3P", "spin": "singlet", "starts_relaxed": {"by the learned potential": 32, "by DFT, until clearly higher": 1}, "in_PBE0-D3(BJ)": {"bonds_to_the_centre": [{"ligand": "Me", "count": 1, "distances_Å": {"Au–C": 2.046}, "bond_order": 0.68, "relaxed_force_constant_N_per_m": 252, "ligand's_intrinsic_charge_e": -0.43}, {"ligand": "PF3", "count": 1, "distances_Å": {"Au–P": 2.222}, "bond_order": 0.59, "relaxed_force_constant_N_per_m": 199, "ligand's_intrinsic_charge_e": 0.15}], "angles_degrees": {"C–Au–P": [180]}, "centre's_charge_e": {"intrinsic": 0.28, "Bader": 0.04}, "dipole_moment_D": 1.45, "highest_filled_level_eV": -7.4, "orbital_gap_eV": 6.04, "zero_point_energy_kJ_per_mol": 121.2, "entropy_at_298_K_J_per_mol_K": 380, "strongest_harmonic_infrared_bands_[cm⁻¹,km/mol]": [[367, 20], [515, 74], [733, 34], [915, 727], [3042, 18]], "atoms_Å": "Au 0.000 0.000 0.000; C 1.788 0.208 -0.972; H 2.113 -0.747 -1.389; H 1.701 0.928 -1.788; H 2.559 0.561 -0.283; F -2.553 1.014 1.760; P -1.942 -0.227 1.056; F -2.037 -1.243 2.225; F -3.181 -0.680 0.238"}}, {"species": "AuMe", "name": "methylgold", "formula": "CH3Au", "spin": "singlet", "spins_tried": ["singlet", "triplet"], "starts_relaxed": {"by the learned potential": 22, "by DFT, until clearly higher": 10}, "in_PBE0-D3(BJ)": {"bonds_to_the_centre": [{"ligand": "Me", "count": 1, "distances_Å": {"Au–C": 2.001}, "bond_order": 1.03, "relaxed_force_constant_N_per_m": 252, "ligand's_intrinsic_charge_e": -0.14}], "centre's_charge_e": {"intrinsic": 0.14, "Bader": -0.01}, "dipole_moment_D": 0.39, "highest_filled_level_eV": -7.04, "orbital_gap_eV": 4.98, "zero_point_energy_kJ_per_mol": 93.6, "entropy_at_298_K_J_per_mol_K": 258, "strongest_harmonic_infrared_bands_[cm⁻¹,km/mol]": [[801, 59], [1202, 40], [1441, 2], [3059, 10], [3169, 2]], "atoms_Å": "Au 0.000 0.000 0.000; C -0.574 1.166 -1.521; H -1.550 1.582 -1.271; H -0.629 0.545 -2.413; H 0.170 1.953 -1.635"}}, {"species": "PF3", "name": "phosphorus trifluoride", "formula": "F3P", "smiles": "FP(F)F", "spin": "singlet"}], "run_times": ["search over shapes, conformers and spins, with the learned potential OrbMol-v2, 3 runs (4 to 9 atoms): 13 to 29 s each on 4 vCPUs (AMD EPYC, Intel Xeon).", "PBE0-D3(BJ) relaxations and vibrations, in the DFT code, 3 runs (4 to 9 atoms): 23 to 449 s each on 4 vCPUs (AMD EPYC).", "single points in four functionals, with PBE0's charges and bond orders, in the DFT code, 3 runs (4 to 9 atoms): 13 to 139 s each on 4 vCPUs (AMD EPYC).", "PBE0 single points without and with spin–orbit coupling, in the DFT code, 3 runs (4 to 9 atoms): 4 to 15 s each on 4 vCPUs (AMD EPYC).", "CCSD(T) in a triple-zeta basis, and MP2 in a quadruple-zeta one, in the DFT code (9 atoms): 115 s on 16 vCPUs (AMD EPYC).", "CCSD(T) in a triple-zeta basis, and MP2 in a quadruple-zeta one, in the DFT code (5 atoms): 19 s on 8 vCPUs (AMD EPYC).", "CCSD(T) in a triple-zeta basis, and MP2 in a quadruple-zeta one, in the DFT code (4 atoms): 8 s on 4 vCPUs (AMD EPYC).", "PBE0-D3(BJ) single points of the two unrelaxed fragments, in the DFT code (5 atoms): 13 s on 4 vCPUs (AMD EPYC)."]}